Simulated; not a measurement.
{"formula": "DyOF", "space_group": "R-3m", "property": "effective masses", "method": {"name": "r²SCAN without spin–orbit coupling or phonons, as the bare bands' conductivity masses, averaged over each edge's carriers at 300 K", "program": "Our DFT code and BoltzTraP2 26.3.1", "known_error": "We have no test with 4f electrons in the core, and in our tests against HSE06 with spin–orbit coupling, r²SCAN's mean masses were 8% off for the electrons of 12 semiconductors and 13% off for the holes of nine, which were mostly too light."}, "notes": ["A carrier's mass is the harmonic mean over directions.", "The distance to the next band is the least at one k-point, among the states within 0.1 eV of the edge.", "Real 4f levels, which are left out, can lie within the gap, and then take the place of a band edge.", "Values are capped at 50 mₑ. A heavier mass is only rough, and the interpolation's noise can make it far too light.", "Coordinates of k are in the reciprocal axes of the conventional cell.", "The remaining notes are on the crystal's structure and ground state.", "Dy is calculated as trivalent, with its 4f electrons held in the core, so their moment and levels are left out. Its PAW file is pslibrary's, regenerated with an added f projector that was set by agreement with VASP.", "The gap in r²SCAN is usually too narrow, but the 4f levels that are left out, above all Pr's and Tb's, can really lie inside a wide gap, and make the real one narrower still."], "caution": "The crystal's structure or ground state is in some doubt; see the notes after the results.", "values": {"electron_mass_mₑ": 1.3, "electron_masses_by_direction_mₑ": {"in the ab plane": 0.89, "along c": "over 50"}, "electron_density_of_states_mass_mₑ": 5.1, "effective_density_of_conduction_states_at_300_K_per_cm3": 2.9e+20, "conduction_bottom_at": "near k = (0.33, 0.33, 0)", "distance_to_the_next_conduction_band_eV": 1.63, "hole_mass_mₑ": 2.8, "hole_masses_by_direction_mₑ": {"in the ab plane": 1.8, "along c": "over 50"}, "hole_density_of_states_mass_mₑ": 8.4, "effective_density_of_valence_states_at_300_K_per_cm3": 6.1e+20, "valence_top_at": "near k = (0.33, 0.33, 0)", "distance_to_the_next_valence_band_eV": 0.41}, "structure": {"cell": {"a": 3.789, "c": 18.845}, "sites": [["Dy", "6c", 0, 0, 0.2417], ["O", "6c", 0, 0, 0.1213], ["F", "6c", 0, 0, 0.3696]], "relaxed_in": "r²SCAN", "starting_structure": "a calculated one from the Materials Project"}, "ground_state": {"method": "r²SCAN", "program": "our DFT code", "energy_above_hull_meV_per_atom": 0, "magnetic_order_without_4f_moments": "none"}, "notes_on_the_results": {"notes": ["Electrons, whose edge lies at a point near k = (0.33, 0.33, 0): 0.89 mₑ in the ab plane and 110 along c, with a harmonic mean of 1.32. Their density-of-states mass, with all bands and valleys, is 5.14 mₑ. At the edge's own wavevector, the next band lies 1.87 eV higher. Among the states within 0.1 eV of the edge, that vertical distance falls to about 1.63 eV.", "Holes, whose edge lies at a point near k = (0.33, 0.33, 0): 1.84 mₑ in the ab plane and 300 along c, with a harmonic mean of 2.75. Their density-of-states mass, with all bands and valleys, is 8.43 mₑ. At the edge's own wavevector, the next band lies 0.69 eV lower. Among the states within 0.1 eV of the edge, that vertical distance falls to about 0.41 eV.", "The remaining notes are on the crystal's structure and ground state.", "Learned potentials relaxed some other structures of this formula and put them higher, and DFT didn't calculate them, so one may still be lower."]}, "run_times": {"this_property": ["Our DFT code, r²SCAN single point with band energies, 6 runs (6 atoms, 108 k-points): from 4 s (bands at 2 k-points) to 8 s (bands at 259 k-points) on 4 vCPUs (AMD EPYC), summing to 34 s.", "BoltzTraP2, band interpolation and Boltzmann transport (6 atoms, 3 bands, 533 irreducible k-points): 9 s on 4 vCPUs (Intel Xeon).", "Together these used 2.9 vCPU-minutes."]}}